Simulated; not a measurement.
{"formula": "C11H12CuMoN2O9P2", "space_group": "P-1", "property": "relaxed structure and formation energy", "method": {"name": "r²SCAN+rVV10", "program": "dft", "known_error": "On molecular and organic crystals with hydrogen in our tests, none with a Hubbard U, it put 14 formation energies 0.1 eV per atom below their measured enthalpies, and made volumes 5% too small, on average. Its competing phases and elements may have used any of our builds. Put on one zero, their energies agreed within 0.13 meV per atom in nine of ten, but about one magnetic run in fifty ended in another state."}, "notes": ["The hull is built from a list of measured and predicted phases of these elements, in the same method. Most of those were relaxed by a learned potential and then loosely by DFT, which in a few left the potential's cell as it was.", "In our tests the cohesive energies of 22 transition metals missed by 0.4 eV per atom on average, and a compound carries its elements' errors in proportion.", "The formation energy leaves out zero-point energy, which matters with so much hydrogen.", "An organic compound can lie far above the hull and still keep, since its bonds change only over high barriers.", "The groups are judged by their atoms' distances, and leave out bonds to metals.", "A label such as N1 counts that element's sites, in the structure's order.", "Our list of phases has no other structure of this formula, so none was compared.", "r²SCAN binds monovalent Cu in oxides too weakly against divalent Cu and the metal, by about 0.1 eV for each Cu atom in our test against measurement. So it makes Cu₂O unstable against CuO and Cu, though the real one is stable.", "Without a U, the gap in r²SCAN+rVV10 of a compound with moments on an open d shell can be several times too narrow.", "r²SCAN+rVV10 can choose the wrong magnetic order, or give one to a crystal that really has none."], "caution": "Some of these results are doubtful; see the notes after them.", "values": {"formation_energy_eV_per_atom": -0.73, "energy_above_hull_meV_per_atom": 182, "cohesive_energy_eV_per_atom": 5.08, "band_gap_eV": 1.94, "gap_is_direct": false, "least_direct_gap_eV": 2.25, "density_g_per_cm3": 2.34, "volume_Å3_per_atom": 10.03, "magnetic_order": "ferromagnetic", "kind_of_order_is_decided_in_this_method": false, "net_moment_μB_per_formula_unit": 1.0, "covalent_groups_of_non_metals_per_formula_unit": {"C10H8N2": 1, "CH2O6P2": 1, "H2O": 1}, "dimensions_of_bonding": 1, "is_polar": false, "nearest_neighbours_Å": {"H–O": 0.98, "H–C": 1.08, "N–C": 1.33, "P–O": 1.49, "Mo–O": 1.69, "Cu–O": 1.93}, "neighbours": {"N1 and N2": "2 C at 1.33 to 1.35 Å (120° apart) and 1 Cu at 1.97 to 1.99 Å", "H1, H2, H3, H4, H7, H8, H9, H10, H11 and H12": "1 C at 1.08 to 1.09 Å", "H5 and H6": "1 O at 0.98 to 1.02 Å, facing 1 O at 1.51 to 1.68 Å (O–H···O 164 to 170°)", "Cu": "3 O (2 at 1.93 and 1 at 2.22 Å) and 2 N at 1.97 and 1.99 Å [CuO₃N₂ square pyramid]", "Mo": "6 O (2 at 1.69 to 1.72 and 4 at 1.95 to 2.21 Å, the nearest two 104° apart) [MoO₆ octahedron, uneven bonds, angles 78 to 104°]", "C1, C3, C5, C8, C10 and C11": "1 H at 1.08 Å and 2 C at 1.39 Å (C–C–C 118 to 120°)", "C2 and C9": "1 H at 1.08 Å, 1 N at 1.33 to 1.34 Å and 1 C at 1.39 Å (N–C–C 122°)", "C4": "2 H at 1.09 Å (108° apart) and 2 P at 1.79 and 1.82 Å (P–C–P 116°)", "C6 and C7": "1 N at 1.35 Å and 2 C at 1.39 to 1.47 Å", "P1 and P2": "3 O at 1.49 to 1.58 Å and 1 C at 1.79 to 1.82 Å", "O1 and O9": "1 P at 1.55 to 1.58 Å and 1 Mo at 1.95 to 2.00 Å (P–O–Mo 137 to 141°)", "O2": "1 P at 1.49 Å", "O3 and O5": "1 P at 1.52 to 1.54 Å and 1 Cu at 1.93 Å (P–O–Cu 124 to 140°)", "O4": "2 H at 0.98 and 1.02 Å (107° apart) and 1 Mo at 2.21 Å", "O6": "1 Mo at 1.69 Å", "O7": "1 P at 1.52 Å and 1 Mo at 2.21 Å (P–O–Mo 140°)", "O8": "1 Mo at 1.72 Å and 1 Cu at 2.22 Å (Mo–O–Cu 133°)"}, "shortest_distances_of_other_pairs_Å": {"Cu–Mo": 3.63}, "lowest_mixture_of_other_formulas": [{"formula": "NH4H2PO4", "space_group": "Fdd2", "share_of_atoms": 0.316, "formation_energy_eV_per_atom": -1.296, "structure_is_from": "the Materials Project"}, {"formula": "C", "share_of_atoms": 0.276}, {"formula": "(NH4)4P4O12", "space_group": "Cmce", "share_of_atoms": 0.237, "formation_energy_eV_per_atom": -1.334, "structure_is_from": "the Materials Project"}, {"formula": "MoO2", "space_group": "P2_1/c", "share_of_atoms": 0.079, "formation_energy_eV_per_atom": -2.156, "structure_is_from": "the Materials Project"}, {"formula": "CH4", "space_group": "I-43m", "share_of_atoms": 0.066, "formation_energy_eV_per_atom": -0.258, "structure_is_from": "the Materials Project"}, {"formula": "Cu", "share_of_atoms": 0.026}], "energy_above_that_mixture_meV_per_atom": 182}, "structure": {"cell": {"a": 8, "b": 8.622, "c": 11.779, "alpha": 82.06, "beta": 76.99, "gamma": 75.06}, "sites": [["N", "2i", 0.1912, 0.3511, 0.4697], ["N", "2i", 0.3039, 0.5926, 0.3505], ["H", "2i", 0.0423, 0.3693, 0.0047], ["H", "2i", 0.0661, 0.0767, 0.6809], ["H", "2i", 0.116, 0.1444, 0.4612], ["H", "2i", 0.1194, 0.2639, 0.803], ["H", "2i", 0.1426, 0.887, 0.0798], ["H", "2i", 0.1753, 0.6941, 0.0869], ["H", "2i", 0.2152, 0.1988, 0.9683], ["H", "2i", 0.2157, 0.5113, 0.7088], ["H", "2i", 0.2978, 0.7128, 0.6115], ["H", "2i", 0.3808, 0.7028, 0.1875], ["H", "2i", 0.4077, 0.932, 0.482], ["H", "2i", 0.4495, 0.9292, 0.2643], ["Cu", "2i", 0.2382, 0.4095, 0.2996], ["Mo", "2i", 0.3281, 0.7715, 0.8629], ["C", "2i", 0.1116, 0.1831, 0.6407], ["C", "2i", 0.1378, 0.2192, 0.5206], ["C", "2i", 0.1395, 0.2895, 0.7091], ["C", "2i", 0.1581, 0.2884, 0.0321], ["C", "2i", 0.1938, 0.4273, 0.6564], ["C", "2i", 0.2203, 0.4544, 0.5351], ["C", "2i", 0.2817, 0.5922, 0.4677], ["C", "2i", 0.3172, 0.7138, 0.5176], ["C", "2i", 0.3635, 0.7102, 0.2805], ["C", "2i", 0.3787, 0.8365, 0.4444], ["C", "2i", 0.4025, 0.8356, 0.3243], ["P", "2i", 0.085, 0.1824, 0.1716], ["P", "2i", 0.3132, 0.405, 0.0321], ["O", "2i", 0.1231, 0.7589, 0.804], ["O", "2i", 0.1416, 0.0044, 0.1636], ["O", "2i", 0.1458, 0.2369, 0.2698], ["O", "2i", 0.148, 0.7928, 0.0349], ["O", "2i", 0.2496, 0.503, 0.1397], ["O", "2i", 0.2925, 0.9745, 0.8582], ["O", "2i", 0.3241, 0.5176, 0.921], ["O", "2i", 0.4796, 0.7218, 0.7363], ["O", "2i", 0.4893, 0.2794, 0.0373]], "relaxed_in": "r²SCAN+rVV10", "before_relaxation": {"source": "a measured one from the Crystallography Open Database", "space_group": "P-1", "cell": {"a": 8.08, "b": 8.661, "c": 11.88, "alpha": 82.17, "beta": 77.85, "gamma": 75.86}, "sites": [["N", "2i", 0.1914, 0.35, 0.4684], ["N", "2i", 0.3041, 0.5916, 0.3494], ["H", "2i", 0.0605, 0.3539, 0.0047], ["H", "2i", 0.0762, 0.0912, 0.6721], ["H", "2i", 0.1142, 0.1501, 0.4737], ["H", "2i", 0.1199, 0.2704, 0.7855], ["H", "2i", 0.161, 0.857, 0.073], ["H", "2i", 0.172, 0.696, 0.085], ["H", "2i", 0.2125, 0.2051, 0.9782], ["H", "2i", 0.2125, 0.5006, 0.6973], ["H", "2i", 0.3001, 0.7137, 0.5958], ["H", "2i", 0.3823, 0.705, 0.2013], ["H", "2i", 0.4033, 0.9193, 0.4736], ["H", "2i", 0.447, 0.913, 0.2756], ["Cu", "2i", 0.2365, 0.408, 0.2981], ["Mo", "2i", 0.327, 0.7649, 0.8642], ["C", "2i", 0.1109, 0.1843, 0.6382], ["C", "2i", 0.1361, 0.2192, 0.5193], ["C", "2i", 0.1383, 0.2906, 0.7055], ["C", "2i", 0.16, 0.2848, 0.0328], ["C", "2i", 0.1935, 0.4279, 0.6532], ["C", "2i", 0.2196, 0.4537, 0.5332], ["C", "2i", 0.2821, 0.5923, 0.4658], ["C", "2i", 0.3173, 0.7137, 0.5159], ["C", "2i", 0.3652, 0.7075, 0.281], ["C", "2i", 0.3792, 0.836, 0.4426], ["C", "2i", 0.4045, 0.833, 0.325], ["P", "2i", 0.0821, 0.1823, 0.1713], ["P", "2i", 0.3137, 0.4025, 0.033], ["O", "2i", 0.121, 0.7518, 0.806], ["O", "2i", 0.1287, 0.0059, 0.1644], ["O", "2i", 0.1488, 0.2335, 0.2684], ["O", "2i", 0.1548, 0.7893, 0.0339], ["O", "2i", 0.252, 0.4996, 0.1395], ["O", "2i", 0.2953, 0.9665, 0.8561], ["O", "2i", 0.3217, 0.5149, 0.9234], ["O", "2i", 0.4728, 0.7157, 0.7396], ["O", "2i", 0.4876, 0.2814, 0.038]]}}, "measured": ["Measured at an unlisted temperature: a = 8.080 Å, b = 8.661 Å, c = 11.880 Å, α = 82.17°, β = 77.85° and γ = 75.86° (Inorganic Chemistry, 2002; COD 4317879). The relaxed volume is 2.9% smaller. In the measured cell, the relaxed fractional coordinates put every atom but H within 0.10 Å of its measured place, and every H within 0.28 Å. A measured place of H is often rough, above all where it was found with X-rays, which hardly see H and put it too near the atom that it is bonded to."], "notes_on_the_results": {"notes": ["DFT reaches this structure both by itself and after a learned potential has taken the relaxation's first steps. No distortion of lower symmetry was looked for, except any that an order of spins or orbitals brings, so the crystal may be unstable against one.", "The lowest orders that were compared lie within 1 meV per magnetic atom of each other, so in this method the crystal would order only below about 10 K, if at all, unless other pairs of spins couple more strongly.", "Through its 2 N and 3 O, Cu shares corners with 1 Mo and 2 P. Through its 6 O, Mo shares corners with 1 Cu and 3 P. Through its 3 O, P1 shares corners with 1 Cu and 1 Mo. Through its 3 O, P2 shares corners with 1 Cu and 2 Mo. That count leaves out C.", "The strongest bonds, judged by their lengths, form chains, and the shortest contact between those is H–O at 1.51 Å. Between atoms other than H it is O–O at 2.51 Å.", "The formation energy is relative to N₂ molecules, H₂ molecules, fcc Cu, bcc Mo, graphite, black P (measured enthalpies usually start from red P or else from white P, which lies higher) and O₂ molecules.", "The magnetic order is undecided, since the lowest states are too close to rank with confidence.", "The band gap runs from the top of the valence bands at the zone-boundary point k = (0, 0, 0.5) in the majority spin to the bottom of the conduction bands at the zone-boundary point k = (0.5, 0.5, 0.5) in the other. The least direct gap within one spin lies at the zone-boundary point k = (0.5, 0.5, 0.5). Here k is in the reciprocal axes of the conventional cell."]}, "run_times": {"relaxation_and_ground_state": ["The learned potential PET-MAD, first guess at the structure, which DFT may not use (76 atoms): 57 s on 4 vCPUs (AMD EPYC).", "r²SCAN+rVV10 single point, 25 runs: from 8 s (76 atoms, 12 k-points, light settings) to 38 s (152 atoms, 6 k-points, spin-polarised, light settings) on 16 vCPUs (AMD EPYC), summing to 9.9 min.", "r²SCAN+rVV10 relaxation, 4 runs (76 atoms, spin-polarised): from 63 s to 1.7 min (both of those: 60 k-points, 2 steps) on 16 vCPUs (AMD EPYC), summing to 5.6 min.", "r²SCAN+rVV10 single point with band energies, 2 runs (76 atoms, 60 k-points, spin-polarised): 87 s (bands at 37 k-points) and 3.9 min (bands at 71 k-points) on 16 vCPUs (AMD EPYC).", "Together these used 5.6 vCPU-hours."]}}